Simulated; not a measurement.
{"formula": "Ca2Pd5Bi3", "space_group": "Cmc2_1", "property": "relaxed structure and formation energy", "method": {"name": "r²SCAN", "program": "dft", "known_error": "On compounds other than oxides and halides in our tests, it missed measured formation enthalpies by 0.06 eV per atom and volumes by 1.6% on average. Its competing phases and elements may have used any of our builds. Put on one zero, their energies agreed within 0.13 meV per atom in nine of ten, but about one magnetic run in fifty ended in another state."}, "notes": ["A learned potential took the relaxation's first steps, and DFT finished it. No distortion of lower symmetry was looked for, except any that an order of spins or orbitals brings, so the crystal may be unstable against one.", "The hull is built from a list of measured and predicted phases of these elements, in the same method. Most of those were relaxed by a learned potential and then loosely by DFT, which in a few left the potential's cell as it was.", "In our tests the cohesive energies of 22 transition metals missed by 0.4 eV per atom on average, and a compound carries its elements' errors in proportion.", "Without spin–orbit coupling, which lowers free atoms of Tl, Pb, Bi and Po, the cohesive energy is too high.", "The states at the Fermi level are averaged over about 0.1 eV.", "A label such as Ca1 counts that element's sites, in the structure's order.", "The formation energy is relative to fcc Ca, fcc Pd (ferromagnetic in r²SCAN, unlike the real metal; the moments lower that metal by about 10 meV per Pd atom) and rhombohedral Bi.", "Our list of phases has no other structure of this formula, so none was compared."], "values": {"formation_energy_eV_per_atom": -0.557, "energy_above_hull_meV_per_atom": 34, "cohesive_energy_eV_per_atom": 3.71, "band_gap_eV": 0.0, "states_at_fermi_level_per_eV_per_atom": 0.37, "unenhanced_sommerfeld_coefficient_mJ_per_K2_per_mol_of_atoms": 0.87, "density_g_per_cm3": 9.52, "volume_Å3_per_atom": 21.61, "magnetic_order": "none", "formation_energy_with_spin_orbit_eV_per_atom": -0.519, "band_gap_with_spin_orbit_eV": 0.0, "states_at_fermi_level_with_spin_orbit_per_eV_per_atom": 0.39, "dimensions_of_bonding": 3, "is_polar": true, "nearest_neighbours_Å": {"Pd–Bi": 2.71, "Ca–Pd": 2.99}, "neighbours": {"Ca1": "7 Pd at 2.99 to 3.35 Å and 6 Bi at 3.17 to 3.62 Å", "Ca2": "9 Pd at 2.99 to 3.80 Å and 6 Bi at 3.20 to 3.62 Å [1 more Bi at 4.34 Å]", "Pd1": "4 Bi (2 at 2.81 and 2 at 3.13 Å), 4 Pd (2 at 2.88, 1 at 2.92 and 1 at 3.09 Å) and 3 Ca (1 at 3.10 and 2 at 3.80 Å) [1 more Bi at 3.68 Å]", "Pd2": "4 Bi (2 at 2.80, 1 at 2.82 and 1 at 3.11 Å), 6 Pd at 2.83 to 3.34 Å and 3 Ca (1 at 3.24 and 2 at 3.40 Å)", "Pd3": "3 Bi (2 at 2.73 and 1 at 2.78 Å), 4 Pd (2 at 2.83, 1 at 2.92 and 1 at 3.34 Å) and 3 Ca (1 at 2.99 and 2 at 3.11 Å)", "Pd4": "4 Bi (1 at 2.71, 2 at 2.83 and 1 at 3.03 Å), 5 Pd (1 at 2.83, 2 at 2.88 and 2 at 3.18 Å) and 3 Ca (2 at 3.35 and 1 at 3.49 Å)", "Pd5": "4 Bi (1 at 2.82, 2 at 2.83 and 1 at 3.00 Å), 1 Pd at 2.83 Å and 4 Ca (2 at 2.99 and 2 at 3.27 Å)", "Bi1": "5 Pd (1 at 2.82 and 4 at 2.83 Å) and 4 Ca (1 at 3.17, 2 at 3.20 and 1 at 3.62 Å)", "Bi2": "9 Pd at 2.71 to 3.13 Å and 1 Ca at 3.39 Å [2 more Ca at 3.62 Å]", "Bi3": "5 Pd at 2.81 to 3.03 Å and 5 Ca (2 at 3.41, 2 at 3.44 and 1 at 3.54 Å)"}, "shortest_distances_of_other_pairs_Å": {"Bi–Bi": 3.93, "Ca–Ca": 3.93}, "lowest_mixture_of_other_formulas": [{"formula": "CaPdBi", "space_group": "Pnma", "share_of_atoms": 0.533, "formation_energy_eV_per_atom": -0.82, "structure_is_from": "the Materials Project"}, {"formula": "Pd5Bi2", "space_group": "C2/m", "share_of_atoms": 0.311, "formation_energy_eV_per_atom": -0.256, "structure_is_from": "the Materials Project"}, {"formula": "Ca2Pd9Bi3", "space_group": "Cmcm", "share_of_atoms": 0.156, "formation_energy_eV_per_atom": -0.474, "structure_is_by_analogy": true}], "energy_above_that_mixture_meV_per_atom": 34}, "structure": {"cell": {"a": 4.375, "b": 25.947, "c": 7.616}, "sites": [["Ca", "4a", 0, 0.0189, 0], ["Ca", "4a", 0, 0.3174, 0.0466], ["Pd", "4a", 0, 0.1248, 0.1886], ["Pd", "4a", 0, 0.2025, 0.8811], ["Pd", "4a", 0, 0.2318, 0.3087], ["Pd", "4a", 0, 0.3845, 0.4441], ["Pd", "4a", 0, 0.4628, 0.1861], ["Bi", "4a", 0, 0.1063, 0.71], ["Bi", "4a", 0, 0.2921, 0.6096], ["Bi", "4a", 0, 0.434, 0.8044]], "relaxed_in": "r²SCAN", "before_relaxation": {"source": "a calculated one from the Alexandria database", "space_group": "Cmc2_1", "cell": {"a": 4.354, "b": 26.669, "c": 7.577}, "sites": [["Ca", "4a", 0, 0.0228, 0], ["Ca", "4a", 0, 0.3134, 0.0576], ["Pd", "4a", 0, 0.1272, 0.1987], ["Pd", "4a", 0, 0.1988, 0.8738], ["Pd", "4a", 0, 0.2324, 0.3206], ["Pd", "4a", 0, 0.3848, 0.4363], ["Pd", "4a", 0, 0.4667, 0.1932], ["Bi", "4a", 0, 0.1044, 0.6898], ["Bi", "4a", 0, 0.2954, 0.6155], ["Bi", "4a", 0, 0.4322, 0.809]]}}, "notes_on_the_results": {"notes": ["The values with spin–orbit coupling rest on a further run, with no atom moved. All the others leave it out. In our tests on four compounds of Pb, formation energies lay 0.12 eV per atom below measured enthalpies on average without the coupling, and 0.03 below with it. The coupling's change in the states at the Fermi level is only rough, above all near a band's edge, since its tetrahedra aren't corrected for the bands' curvature.", "No lower state came from starting with parallel spins."]}, "run_times": {"relaxation_and_ground_state": ["The learned potential PET-MAD, first guess at the structure, which DFT may not use (20 atoms): 16 s on 4 vCPUs (AMD EPYC).", "r²SCAN single point (20 atoms, 36 k-points, spin-polarised): 87 s on 4 vCPUs (Intel Xeon).", "r²SCAN single point, 4 runs (20 atoms): from 16 s (135 k-points, spin-polarised, light settings) to 49 s (288 k-points) on 16 vCPUs, summing to 1.8 min.", "r²SCAN relaxation (20 atoms, 135 k-points, 6 steps): 84 s on 16 vCPUs (Intel Xeon).", "r²SCAN single point with band energies (20 atoms, 135 k-points, bands at 123 k-points): 65 s on 16 vCPUs (Intel Xeon).", "r²SCAN single point with density of states (20 atoms, 80 k-points, 640-point k-mesh for the density of states): 97 s on 16 vCPUs (Intel Xeon).", "r²SCAN+SOC single point with density of states (20 atoms, 80 k-points, 640-point k-mesh for the density of states): 2.0 min on 16 vCPUs (AMD EPYC).", "Together these used 2.2 vCPU-hours."]}}